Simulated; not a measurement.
{"material": "Hf0.25Zr0.75O2 with Si on 3.12% of the cation sites, stress-free", "series": ["Fluorite oxides with 1 Si on cation sites, in a cell of 32 formula units, stress-free: the host changes", "Hf0.25Zr0.75O2 with 1 X on cation sites, in a cell of 32 formula units, stress-free: the element X changes", "Hf0.25Zr0.75O2 with n Si on cation sites, in a cell of 32 formula units, stress-free: the number n changes"], "method": "Plane-wave PAW DFT in our DFT code, with static nuclei, in a neutral periodic cell of 32 formula units, Zr24Hf7SiO64. Structures were searched with the learned potential PET-MAD, which also proposed the steps, and relaxed on r²SCAN+rVV10's forces at the k-point (¼, ¼, ¼). Values in r²SCAN, PBEsol and LDA are each relaxed again in that functional, on its own lattice, and HSE06's are single points on the r²SCAN+rVV10 structures. Energies, gaps and charges are taken on four k-points that include Γ, after a search for lower electronic states, which also tries spin in the main method, and in the others if the gap is narrow. A gap is between the last filled and the first empty level there, a defect's included. The smooth cutoff is centred at 570 eV, or 510 eV in HSE06. The cell's edges are free and its angles held, but for the monoclinic phase's own. The polar phase's long axis is a, its polar and spacer layers alternate along b, and its polar axis is c. Space groups are those of the pure oxides. Each phase was tested for a plateau by relaxing its atoms further, towards 0.001 eV/Å, and then its cell if they moved, and any fall of over 0.5 meV per formula unit was kept. The cations are in one fixed quasi-random arrangement. Coordinations are Hoppe's effective ones, with their weighted bond lengths. The search for the tetragonal phase leans against forms in which Hf and Zr lose their eighth bond, and of two searches for a sevenfold phase, one that keeps it whole is preferred to one that half collapses. Two cells' levels are lined up by the mean electrostatic potential at their O atoms. There is no vibrational, surface or interface energy.", "known_errors": ["The checks against measurements give mean differences, for r²SCAN+rVV10 unless another method is named. Our marks were set beforehand. A value's is in brackets, and changes between compositions or stresses have to be within 50% of their size, with 80% going the right way.", "The polar phase's lattice constants, against measured ones of HfO2 with Ce, Y or Zr and of ZrO2: 0.6% off on 16 values (mark 1%). This met our marks.", "The HSE06 gap, against a film of Hf0.5Zr0.5O2: 6% too high on 1 value (mark 10%). This met our marks.", "The tetragonal phase's energy over the monoclinic's at 0 K, against the heats of that change in hot HfO2 and ZrO2: 28% too high on 2 values (mark 30%); the change is 98% off. This missed our marks.", "Whether the dopants with which one lab found a high remanent polarisation (Y, La, Sr, Ba, Nd, Sm and Er) favour polar over monoclinic HfO2, at 6.25%, more than those with a low one (Al, Ga, In, Mg, Co and Ni): 42 of 42 pairs go the right way. This met our marks. The order within either group wasn't tested.", "Which way HfO2's phases move with more Y, Sr, Ba, Mg or Ce, against experiment: 5 of 6 go the right way. This met our marks. The wrong one is Mg's.", "Other dopants weren't checked, nor the effects of vacancies or strain.", "VASP's r²SCAN+rVV10 differs by 6% on 23 energies (of 36 meV per formula unit on average).", "In undoped crystals, on 33 energies (of 47 meV per formula unit on average), the differences from the RPA are 6% for r²SCAN+rVV10, 33% for r²SCAN, 13% for PBEsol, 35% for LDA and 50% for HSE06.", "A doped cell's stress-free phases are searched twice, the second time harder. So a lower form may remain.", "Another quasi-random arrangement of the dopants changed 84 energies between phases by 24% on average, and 28 meV per formula unit at most."], "energy_over_the_polar_phase_meV_per_formula_unit": {"monoclinic (P2₁/c)": {"r²SCAN+rVV10": -34.6, "r²SCAN": -52.7, "PBEsol": -49.3, "LDA": -35.1, "HSE06": -66.5, "methods_agree_on_the_sign": "yes"}, "antipolar orthorhombic (Pbca)": {"r²SCAN+rVV10": -1.2, "r²SCAN": 4.3, "PBEsol": 1.3, "LDA": -1.4, "HSE06": 6.9, "methods_agree_on_the_sign": "too close to tell"}, "tetragonal (P4₂/nmc)": {"r²SCAN+rVV10": -8.2, "r²SCAN": -5.4, "PBEsol": -2.9, "LDA": -17.9, "HSE06": -4.2, "methods_agree_on_the_sign": "yes"}}, "lowest_of_these": {"r²SCAN+rVV10": "monoclinic", "r²SCAN": "monoclinic", "PBEsol": "monoclinic", "LDA": "monoclinic", "HSE06": "monoclinic"}, "changes": {"from": "Hf0.25Zr0.75O2, stress-free", "the monoclinic (P2₁/c) phase's energy over the polar phase's, in meV per formula unit": {"r²SCAN+rVV10": 1.8, "r²SCAN": 0.2, "PBEsol": 5.2, "LDA": 6.6, "HSE06": -2.6, "methods_agree_on_the_sign": "no"}, "the antipolar orthorhombic (Pbca) phase's energy over the polar phase's, in meV per formula unit": {"r²SCAN+rVV10": 14.1, "r²SCAN": 15.8, "PBEsol": 13.9, "LDA": 13.1, "HSE06": 15.9, "methods_agree_on_the_sign": "yes"}, "the tetragonal (P4₂/nmc) phase's energy over the polar phase's, in meV per formula unit": {"r²SCAN+rVV10": -48.5, "r²SCAN": -48.7, "PBEsol": -41.1, "LDA": -42.5, "HSE06": -47.0, "methods_agree_on_the_sign": "yes"}, "the polar phase's gap, in eV": {"r²SCAN+rVV10": -0.07, "r²SCAN": -0.03, "PBEsol": -0.08, "LDA": -0.09, "HSE06": -0.06, "methods_agree_on_the_sign": "too close to tell"}, "the polar phase's last filled and first empty levels, in eV": {"HSE06": [0.03, -0.03]}}, "phases": {"polar orthorhombic (Pca2₁)": {"search": "PET-MAD relaxed 51 starts, of which 50 kept this phase, and r²SCAN+rVV10 refined 3.", "r²SCAN+rVV10": {"a_b_c_A": [5.275, 5.036, 5.061], "volume_per_cation_site_A3": 33.61, "by_element": {"Si": {"coordination": 5.1, "bond_A": 1.805, "bader_charge_e": 3.28}, "Zr": {"coordination": 6.6, "bond_A": 2.14, "bader_charge_e": 2.69}, "Hf": {"coordination": 6.6, "bond_A": 2.122, "bader_charge_e": 2.73}, "O": {"coordination": 3.3, "bond_A": 2.116, "bader_charge_e": -1.36}}, "mean_anion_shifts_from_fluorite_A": {"tetragonal_along_a": 0.375, "polar_along_c": 0.259, "antipolar_along_c": 0.27}, "rms_shift_from_the_pure_phase_A": 0.12}, "r²SCAN": {"a_b_c_A": [5.294, 5.049, 5.075]}, "PBEsol": {"a_b_c_A": [5.261, 5.027, 5.051]}, "LDA": {"a_b_c_A": [5.213, 4.991, 5.012]}, "gap_eV": {"r²SCAN+rVV10": 4.42, "r²SCAN": 4.45, "PBEsol": 3.87, "LDA": 3.88, "HSE06": 5.56}}, "monoclinic (P2₁/c)": {"search": "PET-MAD relaxed 59 starts, of which 59 kept this phase, and r²SCAN+rVV10 refined 4.", "r²SCAN+rVV10": {"a_b_c_A": [5.328, 5.143, 5.178], "angles_deg": [90.0, 90.0, 99.7], "volume_per_cation_site_A3": 34.96, "by_element": {"Si": {"coordination": 4.0, "bond_A": 1.671, "bader_charge_e": 3.29}, "Zr": {"coordination": 6.6, "bond_A": 2.136, "bader_charge_e": 2.68}, "Hf": {"coordination": 6.6, "bond_A": 2.125, "bader_charge_e": 2.73}, "O": {"coordination": 3.3, "bond_A": 2.107, "bader_charge_e": -1.36}}}, "r²SCAN": {"a_b_c_A": [5.35, 5.161, 5.18], "angles_deg": [90.0, 90.0, 99.9]}, "PBEsol": {"a_b_c_A": [5.316, 5.135, 5.173], "angles_deg": [90.0, 90.0, 100.0]}, "LDA": {"a_b_c_A": [5.264, 5.091, 5.141], "angles_deg": [90.0, 90.0, 100.0]}, "gap_eV": {"r²SCAN+rVV10": 4.18, "r²SCAN": 4.22, "PBEsol": 3.63, "LDA": 3.61, "HSE06": 5.27}, "last_filled_and_first_empty_levels'_shifts_from_the_polar_phase_eV": {"HSE06": [0.06, -0.23]}}, "antipolar orthorhombic (Pbca)": {"search": "PET-MAD relaxed 51 starts, of which 51 kept this phase, and r²SCAN+rVV10 refined 4.", "r²SCAN+rVV10": {"a_b_c_A": [5.233, 5.012, 5.074], "volume_per_cation_site_A3": 33.27, "by_element": {"Si": {"coordination": 4.7, "bond_A": 1.768, "bader_charge_e": 3.27}, "Zr": {"coordination": 6.8, "bond_A": 2.145, "bader_charge_e": 2.69}, "Hf": {"coordination": 6.8, "bond_A": 2.137, "bader_charge_e": 2.73}, "O": {"coordination": 3.3, "bond_A": 2.119, "bader_charge_e": -1.36}}}, "r²SCAN": {"a_b_c_A": [5.242, 5.025, 5.089]}, "PBEsol": {"a_b_c_A": [5.224, 5.004, 5.064]}, "LDA": {"a_b_c_A": [5.186, 4.967, 5.021]}, "gap_eV": {"r²SCAN+rVV10": 4.16, "r²SCAN": 4.15, "PBEsol": 3.62, "LDA": 3.63, "HSE06": 5.28}, "last_filled_and_first_empty_levels'_shifts_from_the_polar_phase_eV": {"HSE06": [0.04, -0.24]}}, "tetragonal (P4₂/nmc)": {"search": "PET-MAD relaxed 51 starts, of which 51 kept this phase, and r²SCAN+rVV10 refined 4.", "r²SCAN+rVV10": {"a_b_c_A": [5.19, 5.066, 5.066], "volume_per_cation_site_A3": 33.3, "by_element": {"Si": {"coordination": 4.0, "bond_A": 1.677, "bader_charge_e": 3.3}, "Zr": {"coordination": 6.6, "bond_A": 2.147, "bader_charge_e": 2.7}, "Hf": {"coordination": 6.6, "bond_A": 2.14, "bader_charge_e": 2.74}, "O": {"coordination": 3.2, "bond_A": 2.115, "bader_charge_e": -1.36}}, "rms_shift_from_the_pure_phase_A": 0.14, "share_of_Hf_and_Zr_with_eight_bonds_of_those_that_vacancies_allow": 1}, "r²SCAN": {"a_b_c_A": [5.237, 5.083, 5.08]}, "PBEsol": {"a_b_c_A": [5.167, 5.057, 5.056]}, "LDA": {"a_b_c_A": [5.086, 5.023, 5.022]}, "gap_eV": {"r²SCAN+rVV10": 4.65, "r²SCAN": 4.66, "PBEsol": 4.08, "LDA": 4.07, "HSE06": 5.81}, "last_filled_and_first_empty_levels'_shifts_from_the_polar_phase_eV": {"HSE06": [-0.13, 0.12]}}, "non-polar orthorhombic (Pbcn)": {"search": "PET-MAD relaxed 51 starts, of which 50 kept this phase, and r²SCAN+rVV10 refined 2.", "not_found": "In r²SCAN+rVV10 it relaxed to a structure nearer to the tetragonal phase. It ended 0.14 Å rms from the pure tetragonal phase, with 0 atoms over 0.7 Å from its sites, and 4% of the way to the antipolar phase. That end lies at -8.2 meV per formula unit from the polar phase."}}, "r²SCAN+rVV10_structure_of_the_polar_phase": {"cell_A": [[10.549, 0.0, 0.0], [0.0, 10.073, 0.0], [0.0, 0.0, 10.122]], "fractional_positions": {"Si": "0.0301 0.9917 0.0105", "Zr": "0.0159 0.0099 0.4967; 0.9890 0.2333 0.2364; 0.0147 0.5094 0.9988; 0.0120 0.5037 0.5027; 0.9873 0.7428 0.2506; 0.9844 0.7487 0.7515; 0.2387 0.0080 0.2488; 0.2260 0.0072 0.7579; 0.2657 0.2487 0.0075; 0.2651 0.2412 0.5016; 0.2347 0.5089 0.2531; 0.2318 0.5093 0.7474; 0.2653 0.7402 0.0009; 0.5115 0.0092 0.9996; 0.5134 0.0111 0.4997; 0.5161 0.5078 0.5007; 0.4860 0.7402 0.2512; 0.4826 0.7422 0.7486; 0.7352 0.0053 0.2469; 0.7687 0.2415 0.4936; 0.7381 0.5059 0.2479; 0.7365 0.5099 0.7498; 0.7659 0.7509 0.0016; 0.7658 0.7428 0.4999", "Hf": "0.9780 0.2368 0.7532; 0.2638 0.7417 0.5010; 0.4888 0.2432 0.2512; 0.4802 0.2445 0.7501; 0.5177 0.5109 0.9982; 0.7280 0.0111 0.7461; 0.7631 0.2424 0.9962", "O": "0.1422 0.1382 0.1239; 0.1177 0.1445 0.3751; 0.1332 0.1475 0.6339; 0.0770 0.1121 0.8866; 0.0732 0.4036 0.1723; 0.1840 0.4101 0.4316; 0.0656 0.4083 0.6805; 0.1792 0.4045 0.9231; 0.1363 0.6433 0.1278; 0.1143 0.6423 0.3775; 0.1332 0.6460 0.6261; 0.1146 0.6466 0.8772; 0.0634 0.9124 0.1637; 0.1803 0.9051 0.4213; 0.0667 0.9089 0.6723; 0.1751 0.9122 0.9439; 0.3909 0.1092 0.1283; 0.3666 0.1068 0.3756; 0.3826 0.1067 0.6278; 0.3505 0.1149 0.8778; 0.3213 0.3417 0.1831; 0.4347 0.3398 0.4287; 0.3183 0.3446 0.6766; 0.4326 0.3451 0.9296; 0.3869 0.6055 0.1252; 0.3648 0.6075 0.3764; 0.3834 0.6088 0.6240; 0.3647 0.6057 0.8756; 0.3183 0.8400 0.1791; 0.4312 0.8410 0.4310; 0.3103 0.8416 0.6811; 0.4265 0.8454 0.9248; 0.6407 0.1420 0.1238; 0.6169 0.1437 0.3726; 0.6324 0.1482 0.6236; 0.5998 0.1431 0.8753; 0.5705 0.4078 0.1755; 0.6826 0.4085 0.4255; 0.5674 0.4109 0.6808; 0.6828 0.4111 0.9272; 0.6380 0.6431 0.1237; 0.6162 0.6427 0.3746; 0.6353 0.6441 0.6249; 0.6133 0.6471 0.8753; 0.5676 0.9067 0.1761; 0.6822 0.9106 0.4279; 0.5628 0.9102 0.6774; 0.6809 0.9126 0.9263; 0.9069 0.0944 0.0930; 0.8687 0.1051 0.3612; 0.8835 0.1061 0.6158; 0.8354 0.1338 0.8514; 0.8214 0.3337 0.1752; 0.9345 0.3397 0.4193; 0.8206 0.3480 0.6671; 0.9288 0.3490 0.9233; 0.8883 0.6054 0.1274; 0.8650 0.6068 0.3763; 0.8857 0.6115 0.6275; 0.8648 0.6207 0.8779; 0.8164 0.8365 0.1835; 0.9325 0.8430 0.4271; 0.8161 0.8445 0.6806; 0.9388 0.8709 0.9363"}}, "run_times": ["one phase's search with PET-MAD, and its r²SCAN+rVV10 relaxations in our DFT code, 10 runs (96 atoms): 211 to 535 s each on 8 vCPUs (AMD EPYC, AMD EPYC 9755).", "tighter r²SCAN+rVV10 relaxations of the phases in our DFT code, 4 runs (96 atoms): 54 to 91 s each on 8 vCPUs (AMD EPYC 9755).", "r²SCAN+rVV10 single points in our DFT code, with a search for lower electronic states and Bader charges (96 atoms): 2,019 s on 8 vCPUs (AMD EPYC 9755).", "the phases, bands and saddle relaxed again in r²SCAN, in our DFT code, with steps from PET-MAD (96 atoms): 3,135 s on 8 vCPUs (AMD EPYC 9755).", "tighter r²SCAN relaxations of the phases in our DFT code (96 atoms): 221 s on 8 vCPUs (AMD EPYC 9755).", "r²SCAN single points in our DFT code, with a search for lower electronic states (96 atoms): 795 s on 8 vCPUs (AMD EPYC 9755).", "the phases, bands and saddle relaxed again in PBEsol, in our DFT code, with steps from PET-MAD (96 atoms): 1,864 s on 8 vCPUs (AMD EPYC 9755).", "tighter PBEsol relaxations of the phases in our DFT code (96 atoms): 218 s on 8 vCPUs (AMD EPYC 9755).", "PBEsol single points in our DFT code, with a search for lower electronic states (96 atoms): 204 s on 8 vCPUs (AMD EPYC 9755).", "the phases, bands and saddle relaxed again in LDA, in our DFT code, with steps from PET-MAD (96 atoms): 2,293 s on 8 vCPUs (AMD EPYC 9755).", "tighter LDA relaxations of the phases in our DFT code (96 atoms): 198 s on 8 vCPUs (AMD EPYC 9755).", "LDA single points in our DFT code, with a search for lower electronic states (96 atoms): 143 s on 8 vCPUs (AMD EPYC 9755).", "HSE06 single points in our DFT code, with a search for lower electronic states, 2 runs (96 atoms): 61 to 69 s each on one H100.", "r²SCAN+rVV10 single points in our DFT code, with a search for lower electronic states (96 atoms): 167 s on 8 vCPUs (AMD EPYC 9755)."]}